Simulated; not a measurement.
{"formula": "AgGaTe2", "space_group": "I-42d", "property": "relaxed structure and ground state", "method": {"name": "PBEsol", "program": "dft", "in_general": "The crystal is relaxed with density functional theory in a plane-wave PAW code, using PBEsol, a GGA functional, with spin. DFT starts from a learned potential's guess (PET-MAD or PET-OMat) where that lies near the starting structure, and from the starting structure too where the guess goes far. A few collinear magnetic orders are tried wherever a moment survives, and the relaxation keeps the starting symmetry unless such an order lowers it. All this is at 0 K, for perfectly ordered crystals, without zero-point energy, spin–orbit coupling, a Hubbard U or long-range dispersion forces.", "caveats": ["Spin–orbit coupling, which is left out, may narrow or close this gap. In our tests on 257 tellurides, pooled over methods from PBE and r²SCAN to hybrids and G₀W₀, it took 0.2 eV off the gap in the median, and up to 0.6."]}, "values": {"volume_Å3_per_atom": 29.82, "density_g_per_cm3": 6.02, "formation_energy_eV_per_atom": -0.225, "band_gap_eV": 0.27, "least_direct_gap_eV": 0.27, "magnetic_order": "none"}, "structure": {"cell": {"a": 6.272, "c": 12.132}, "sites": [["Ag", "4a", 0, 0, 0], ["Ga", "4b", 0, 0, 0.5], ["Te", "8d", 0.2636, 0.25, 0.125]], "relaxed_in": "PBEsol", "starting_structure": "a measured one from the Crystallography Open Database", "before_relaxation": {"space_group": "I-42d", "cell": {"a": 6.288, "c": 11.94}, "sites": [["Ag", "4a", 0, 0, 0], ["Ga", "4b", 0, 0, 0.5], ["Te", "8d", 0.26, 0.25, 0.125]]}}, "measured": ["Measured at an unlisted temperature: a = 6.288 Å and c = 11.940 Å (Hahn et al., Zeitschrift für anorganische und allgemeine Chemie, 1953; COD 1509354). The relaxed volume is 1.1% larger. In the measured cell, the relaxed fractional coordinates put every atom within 0.03 Å of its measured place."], "notes_on_the_results": {"notes": ["Relaxed AgGaTe₂: space group I-42d, 8 atoms in the primitive cell, 29.82 Å³ per atom, 6.02 g/cm³", "Neighbours: Ag has 4 Te at 2.74 Å [AgTe₄ tetrahedron]. Ga has 4 Te at 2.64 Å [GaTe₄ tetrahedron]. Te has 2 Ga at 2.64 Å and 2 Ag at 2.74 Å.", "Formation energy: −0.225 eV per atom, from fcc Ag (space group Fm-3m), α-Ga (space group Cmce) and trigonal Te (space group P3_121).", "Magnetism: no moments survive from a start with parallel spins.", "Band gap (PBEsol): 0.27 eV, direct, at Γ. Spin–orbit coupling, which is left out, may narrow or close this gap. In our tests on 257 tellurides, pooled over methods from PBE and r²SCAN to hybrids and G₀W₀, it took 0.2 eV off the gap in the median, and up to 0.6."]}, "run_times": {"this_calculation": ["PBEsol single point, 5 runs (8 atoms): from 3 s (75 k-points, light settings) to 8 s (6×6×6 k-mesh) on 4 vCPUs (AMD EPYC), summing to 29 s.", "PBEsol relaxation (8 atoms, 75 k-points, 6 steps): 20 s on 4 vCPUs (AMD EPYC).", "PBEsol single point with band energies, 3 runs (8 atoms, 5×5×5 k-mesh): from 6 s (bands at 3 k-points) to 18 s (bands at 61 k-points) on 4 vCPUs (AMD EPYC), summing to 31 s.", "Together these used 5.3 vCPU-minutes."]}}